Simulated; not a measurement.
{"subject": "Diffusion of one Ir adatom on bare anatase TiO₂(101)", "series": ["Adatoms on bare anatase TiO₂(101), in which the adatom changes", "Ir adatoms on bare faces of compounds and semiconductors, in which the substrate changes"], "substrate": "The cell has Ti₄₈O₉₆ and one adatom, in 11.33 × 10.25 Å at 90°, and is 28.3 Å high. The slab was cut from the bulk crystal, with 4 corrugated layers, of which the lowest is held. Its back is bare. Its lattice constants are r²SCAN+rVV10's. The clean slab was relaxed in each semilocal method, also from one random shake, which found nothing lower by over 0.02 eV.", "method": {"r²SCAN+rVV10": "Plane-wave PAW in the DFT code, with a cutoff of 570 eV (the middle of a smooth one), 2 × 2 k-points shifted off Γ, Gaussian smearing of 0.01 eV extrapolated to zero, and a dipole correction. Spin is collinear, with a free moment. Each site and saddle is converged to 0.03 eV/Å on DFT's own forces, and each saddle's DFT curvature along its path is negative or nearly zero, unless a doubt says otherwise. Forces had an SCF tolerance of 1e-6 eV an atom, which is looser than the default. Each energy had the default, and the program's search for lower electronic states.", "rev-vdW-DF2": "Converged in the same way in the same cell, with a cutoff of 510 eV. r²SCAN+rVV10's points didn't give its barriers, so it had a search of its own, from those paths.", "PBEsol": "Converged in the same way in the same cell, with a cutoff of 510 eV. r²SCAN+rVV10's points didn't give its barriers, so it had a search of its own, from those paths.", "HSE06+D3(BJ)": "Single points on r²SCAN+rVV10's structures, at 510 eV, with the search for lower electronic states. D3 has its published weights, under which its coefficients can jump along a path, so the barriers are HSE06's without it. Only each route's highest saddle was repeated.", "search": "The learned potential PET-MAD-S v1.6.0, corrected to this case's 318 r²SCAN+rVV10 points, proposed the structures. From 14 unlike places it found 7 sites and traced 19 paths between sites. Exchange with the surface's atoms isn't covered. Every energy here is DFT's, but which sites a saddle joins, and the stability of each point in other directions, rest on that corrected potential. Routes that stop at a minimum beneath the surface weren't sought.", "left_out": "The energies have no zero-point or thermal part, and no spin–orbit coupling. The cell is neutral, and the surface has no defects but those named."}, "known_errors": ["Against 87 measured barriers on flat faces, mostly of metals, r²SCAN+rVV10's median error is 26% (0.08 eV), more often too high than too low, which misses our mark of 20%. Between cases that share an adatom or a substrate and differ by over 0.1 eV, it has the right order in 169 of 186 pairs, with a mean error of 47% of the mean difference. The measurements have errors too, and those of different laboratories sometimes differ severalfold. Only 9 of them aren't on metals (Ge(001), Si(001), TiO2(110), graphene), and there the median error is 31% (0.09 eV), or 26% in PBEsol.", "Against 26 measured adsorption energies of metal atoms, nearly all on metals, r²SCAN+rVV10's median error is 26% (0.53 eV; always guessing the measured median gives 15%), and it binds too strongly in 21. That misses our mark of 10%.", "A harder search from other starts, begun on another potential, was made for 19 random cases of this sort (4 slower ones, on the less symmetric faces above all, had not ended, and may do worse). It changed 1 of 18 barriers by over 0.03 eV (+0.12 eV), and 3 more had a value in only one of the searches. Rearranged structures are only met by chance, and it met one over 0.1 eV below the usual search's lowest in 4 of those cases. In one its lowest site was 0.1 eV (3%) lower.", "Thicker or wider slabs of this sort weren't tried with an adatom."], "meanings": "An adsorption energy is from the clean slab and the free atom, and is negative where the atom binds. A barrier for hopping is the highest saddle on the lowest route that was found from the adatom's lowest site to a copy of it, less that site's energy. A structure counts as rearranged, and not as a site, if an atom of the slab has left its place, or if the adatom lies over 2 Å below where it would touch the slab from above (by covalent radii).", "energies_eV": {"adsorption energy": {"r²SCAN+rVV10": -3.328, "rev-vdW-DF2": -3.591, "PBEsol": -4.473, "HSE06+D3(BJ)": -2.897}}, "not_found": ["r²SCAN+rVV10 has no barrier for hopping in the easiest direction, as it didn't converge on a saddle at the top of the path.", "rev-vdW-DF2 has no barrier for hopping in the easiest direction, as its search ended with no route whose site and highest saddle it had both matched to converged ones.", "PBEsol has no barrier for hopping in the easiest direction, as its search ended with no route whose site and highest saddle it had both matched to converged ones.", "r²SCAN+rVV10 has no barrier for hopping in any other direction, as it didn't converge on a saddle at the top of the path."], "agreement_between_methods": ["The adsorption energy spans 1.576 eV among these 4 methods, or 44% of their mean size.", "They agree on the sign of each energy that more than one of them gives."], "sites_and_saddles_in_r²SCAN+rVV10": {"lowest site": {"nearest_neighbours_A": "2 O at 2.02, 1 O at 2.22, 1 O at 2.62, 1 Ti at 2.67, 1 Ti at 2.68, 2 Ti at 2.71", "height_over_the_clean_slab's_outermost_atom_A": 0.11, "most_displaced_atom_of_the_slab": "O, by 0.23 Å", "adatom's_Bader_charge_e": 0.29, "adatom's_Hirshfeld_moment_muB": 0.78, "cell's_moment_muB": 1.0, "highest_filled_and_lowest_empty_level_at_the_sampled_k_points_from_the_vacuum_eV": {"r²SCAN+rVV10": [-5.77, -4.83], "HSE06+D3(BJ)": [-6.02, -4.4]}, "atoms_around_the_adatom_A": "Ir 0.00 0.00 0.00; O -2.02 -0.13 0.02; O 2.02 -0.13 0.02; O 0.00 1.39 -1.73; O 0.00 -2.54 -0.64; Ti -1.92 1.00 -1.57; Ti 1.92 1.00 -1.57; Ti -1.80 -1.80 -0.93; Ti 1.80 -1.80 -0.93; O -1.87 -0.88 -2.45; O 1.87 -0.88 -2.45; Ti 0.00 3.31 -0.96; O -1.88 2.79 -0.76; O 1.89 2.79 -0.76"}, "other site 1": {"energy_over_the_lowest_site_eV": 0.098, "nearest_neighbours_A": "1 O at 1.96, 2 O at 2.01, 1 O at 2.08, 2 Ti at 2.59, 2 Ti at 2.73", "height_over_the_clean_slab's_outermost_atom_A": -0.16, "most_displaced_atom_of_the_slab": "O, by 0.53 Å", "adatom's_Bader_charge_e": 0.7, "adatom's_Hirshfeld_moment_muB": 0.0, "cell's_moment_muB": 1.0, "highest_filled_and_lowest_empty_level_at_the_sampled_k_points_from_the_vacuum_eV": {"r²SCAN+rVV10": [-4.69, -4.59]}, "atoms_around_the_adatom_A": "Ir 0.00 0.00 0.00; O 0.00 1.83 -0.72; O 1.99 0.13 0.18; O -1.99 0.13 0.18; O 0.00 -2.07 -0.21; Ti 1.94 -1.53 -0.80; Ti -1.94 -1.53 -0.80; Ti -1.94 1.39 -1.33; Ti 1.94 1.39 -1.34; O -2.02 -0.58 -2.28; O 2.02 -0.58 -2.28; O -1.93 3.22 -0.59; O 1.94 3.22 -0.59; Ti 0.00 3.76 -0.63; Ti 0.00 -3.80 -1.26; O -1.77 1.73 -3.23; O 1.77 1.73 -3.23; O -1.89 -3.42 -1.29; O 1.89 -3.42 -1.29"}}, "in_the_other_searches": {"rev-vdW-DF2": {"lowest site": {"nearest_neighbours_A": "2 O at 2.03, 1 O at 2.23, 1 O at 2.62, 2 Ti at 2.68, 2 Ti at 2.72", "size_of_the_adatom's_moment_muB": 0.73}}, "PBEsol": {"lowest site": {"nearest_neighbours_A": "1 O at 1.95, 2 O at 1.99, 1 O at 2.05, 2 Ti at 2.59, 2 Ti at 2.72", "size_of_the_adatom's_moment_muB": 0.0}}}, "clean_surface": {"band_edges_on_a_Γ_centred_2x2_mesh_from_the_vacuum_eV": {"r²SCAN+rVV10": [-7.74, -4.99], "HSE06+D3(BJ)": [-8.47, -4.58]}, "the_same_at_the_k_points_of_the_adatom's_runs,_which_can_miss_the_edges": {"r²SCAN+rVV10": [-7.77, -4.86], "HSE06+D3(BJ)": [-8.5, -4.44]}}, "free_atom": {"moment_muB": {"r²SCAN+rVV10": 3.0, "rev-vdW-DF2": 3.0, "PBEsol": 3.0, "HSE06+D3(BJ)": 3.0}}, "notes_on_the_results": {"doubts": ["At the lowest site the atom lies within the top layers, with six or more of their atoms around it, so it is no ordinary adatom."]}, "run_times": ["r²SCAN+rVV10 relaxation of a clean slab (144 atoms): 575 s on 16 vCPUs (Intel Xeon).", "search for sites and paths on the learned potential PET-MAD-S v1.6.0 (145 atoms): 1,274 s on 16 vCPUs (AMD EPYC).", "r²SCAN+rVV10 single points that steer the search in the DFT code, 25 runs (145 atoms): 342 to 5,696 s each on 16 vCPUs (AMD EPYC, AMD EPYC 9755, Intel Xeon, Intel Xeon 6975P-C).", "search for sites and paths on the learned potential PET-MAD-S v1.6.0, corrected to the DFT points so far, 14 runs (145 atoms): 4,969 to 16,406 s each on 16 vCPUs (AMD EPYC, Intel Xeon).", "r²SCAN+rVV10 points that settle a minimum, and its search for lower states, in the DFT code, 4 runs (145 atoms): 2,596 to 3,938 s each on 16 vCPUs (AMD EPYC, Intel Xeon).", "r²SCAN+rVV10 points that settle a saddle, and its search for lower states, in the DFT code, 8 runs (145 atoms): 1,758 to 7,045 s each on 16 vCPUs (AMD EPYC, Intel Xeon).", "r²SCAN+rVV10 single points that steer the search in the DFT code, 8 runs (145 atoms): 18 to 31 s each on one H100.", "r²SCAN+rVV10 points that settle a saddle, and its search for lower states, in the DFT code, 17 runs (145 atoms): 65 to 277 s each on one H100.", "r²SCAN+rVV10 points that settle a minimum, and its search for lower states, in the DFT code, 4 runs (145 atoms): 117 to 246 s each on one H100.", "r²SCAN+rVV10 single point of a clean slab, with the search for lower states, in the DFT code (144 atoms): 631 s on 16 vCPUs (Intel Xeon).", "r²SCAN+rVV10 states of a free atom in the DFT code (1 atoms): 242 s on 8 vCPUs (AMD EPYC).", "r²SCAN+rVV10 single point of a clean slab, for its band edges, in the DFT code (144 atoms): 10 s on one H200.", "rev-vdW-DF2 relaxation of a clean slab, 2 runs (144 atoms): 95 to 493 s each on 16 vCPUs (AMD EPYC 9755, Intel Xeon).", "rev-vdW-DF2 single point of a clean slab, with the search for lower states, in the DFT code (144 atoms): 409 s on 16 vCPUs (Intel Xeon).", "rev-vdW-DF2 states of a free atom in the DFT code (1 atoms): 81 s on 8 vCPUs (AMD EPYC).", "rev-vdW-DF2 points that settle a minimum, and its search for lower states, in the DFT code, 4 runs (145 atoms): 65 to 142 s each on one H100.", "search for sites and paths on the learned potential PET-OMat-S v1.0.0, corrected to the DFT points so far, 2 runs (145 atoms): 3,810 to 7,693 s each on 16 vCPUs (AMD EPYC, Intel Xeon).", "rev-vdW-DF2 single points that steer the search in the DFT code, 16 runs (145 atoms): 23 to 51 s each on one H100.", "rev-vdW-DF2 points that settle a saddle, and its search for lower states, in the DFT code, 4 runs (145 atoms): 79 to 257 s each on one H100.", "PBEsol relaxation of a clean slab, 2 runs (144 atoms): 51 to 389 s each on 16 vCPUs (AMD EPYC 9755).", "PBEsol single point of a clean slab, with the search for lower states, in the DFT code (144 atoms): 182 s on 16 vCPUs (Intel Xeon 6975P-C).", "PBEsol states of a free atom in the DFT code (1 atoms): 33 s on 8 vCPUs (AMD EPYC).", "PBEsol points that settle a minimum, and its search for lower states, in the DFT code, 3 runs (145 atoms): 53 to 116 s each on one H100.", "PBEsol single points that steer the search in the DFT code, 18 runs (145 atoms): 17 to 36 s each on one H100.", "PBEsol points that settle a saddle, and its search for lower states, in the DFT code, 3 runs (145 atoms): 71 to 205 s each on one H100.", "HSE06+D3(BJ) single point of a clean slab, with the search for lower states, in the DFT code (144 atoms): 79 s on one H100.", "HSE06+D3(BJ) states of a free atom in the DFT code (1 atoms): 86 s on 8 vCPUs (AMD EPYC).", "HSE06+D3(BJ) single point of a clean slab, for its band edges, in the DFT code (144 atoms): 15 s on one H100.", "HSE06+D3(BJ) single points, with the search for lower states, in the DFT code (145 atoms): 67 s on one H100."]}